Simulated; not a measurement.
{"formula": "HfRuIrZn", "space_group": "F-43m", "property": "plasma frequency and Fermi velocity", "method": {"name": "r²SCAN", "program": "The DFT code and BoltzTraP2 26.3.1", "known_error": "In our tests on 28 metals, its plasma frequencies missed the measured ones by 13% in the median and were mostly too high, most of all in the magnets Fe and FeSn, at 1.7 and 2.6 times the measured."}, "notes": ["BoltzTraP2 interpolated the bands from 120 irreducible k-points. The sums over the Fermi surface are at 300 K, without spin–orbit coupling. The plasma frequency is Drude's, unscreened. All electrons are taken to have one mean free path λ, which isn't calculated. Correlations that make electrons heavier are left out."], "structure": {"cell": {"a": 6.251}, "sites": [["Hf", "4a", 0, 0, 0], ["Ru", "4c", 0.25, 0.25, 0.25], ["Ir", "4d", 0.75, 0.75, 0.75], ["Zn", "4b", 0.5, 0.5, 0.5]], "relaxed_in": "r²SCAN", "starting_structure": "a calculated one from the Alexandria database"}, "values": {"plasma_frequency_eV": 5.02, "rms_fermi_velocity_1e5_m_per_s": 4.64, "resistivity_times_mean_free_path_1e-16_ohm_m2": 9.75}, "ground_state": {"method": "r²SCAN", "program": "dft", "energy_above_hull_meV_per_atom": 32, "magnetic_order": "none"}, "notes_on_the_results": {"notes": ["On their own k-mesh, these sums have 0.69 states per eV and atom at the Fermi level."]}, "run_times": {"this_property": ["r²SCAN single point with band energies, 3 runs (4 atoms, 9×9×9 k-mesh): from 7 s (bands at 56 k-points) to 16 s (bands at 320 k-points) on 4 vCPUs (AMD EPYC), summing to 33 s.", "BoltzTraP2, band interpolation and Boltzmann transport, 2 runs (4 atoms, 3 bands): 9 s (56 irreducible k-points) and 11 s (120 irreducible k-points) on 4 vCPUs (AMD EPYC).", "Together these used 3.5 vCPU-minutes."]}}